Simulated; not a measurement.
{"formula": "Ba2CoWO6", "space_group": "Fm-3m", "property": "relaxed structure and ground state", "method": {"name": "PBE", "program": "dft", "in_general": "The crystal is relaxed with density functional theory in a plane-wave PAW code, using PBE, a GGA functional, with spin. DFT starts from a learned potential's guess (PET-MAD or PET-OMat) where that lies near the starting structure, and from the starting structure too where the guess goes far. A few collinear magnetic orders are tried wherever a moment survives, and the relaxation keeps the starting symmetry unless such an order lowers it. All this is at 0 K, for perfectly ordered crystals, without zero-point energy, spin–orbit coupling, a Hubbard U or long-range dispersion forces.", "caveats": ["The ground state's runs didn't search the filling of the open d or f shell, so a state of lower energy, perhaps with a gap, may have been missed."]}, "values": {"volume_Å3_per_atom": 13.55, "density_g_per_cm3": 7.52, "formation_energy_eV_per_atom": -2.298, "band_gap_eV": 0.1, "least_direct_gap_eV": 0.46, "magnetic_order": "antiferromagnetic", "net_spin_moment_μB_per_formula_unit": 0.0, "largest_atomic_spin_moment_μB": 2.51}, "structure": {"cell": {"a": 8.154}, "sites": [["Ba", "8c", 0.25, 0.25, 0.25], ["Co", "4a", 0, 0, 0], ["W", "4b", 0.5, 0.5, 0.5], ["O", "24e", 0.2614, 0, 0]], "relaxed_in": "PBE", "starting_structure": "a measured one from the Crystallography Open Database", "before_relaxation": {"space_group": "Fm-3m", "cell": {"a": 8.108}, "sites": [["Ba", "8c", 0.25, 0.25, 0.25], ["Co", "4a", 0, 0, 0], ["W", "4b", 0.5, 0.5, 0.5], ["O", "24e", 0.2625, 0, 0]]}}, "measured": ["Measured at an unlisted temperature: a = 8.108 Å (Martínez-Lope et al., European Journal of Inorganic Chemistry, page 2463, 2002; COD 4031514). The relaxed volume is 1.7% larger. In the measured cell, the relaxed fractional coordinates put every atom within 0.01 Å of its measured place."], "notes_on_the_results": {"notes": ["Relaxed Ba₂CoWO₆: space group Fm-3m, 10 atoms in the primitive cell, 13.55 Å³ per atom, 7.52 g/cm³", "Neighbours: Ba has 12 O at 2.88 Å [BaO₁₂ cuboctahedron]. Co has 6 O at 2.13 Å [CoO₆ octahedron]. W has 6 O at 1.95 Å [WO₆ octahedron]. O has 1 W at 1.95 Å, 1 Co at 2.13 Å (W–O–Co 180°) and 4 Ba at 2.88 Å. The shortest Ba–Co distance is 3.53 Å and Ba–W 3.53 Å.", "Formation energy: −2.298 eV per atom, from bcc Ba (space group Im-3m), ferromagnetic hcp Co (space group P6_3/mmc), bcc W (space group Im-3m) and O₂ molecules.", "Magnetism: antiferromagnetic, with no net moment. Spins are opposed in half of the Co–Co pairs at 5.77 Å and in all at 8.15 Å. The spins form alternating (111) layers, 4.7 Å apart. The moments within atomic spheres, whose radii are about 0.4 of each atom's shortest bond and so grow with it, are Co ±2.51, O ±0.05 μB.", "This is the lowest state found from eight collinear starts. On the structure to which parallel spins first relaxed, rougher runs with fewer k-points give the states these energies in meV per Co, by the share of Co–Co pairs that are opposed: this order (half at 5.76 Å), −34; parallel, 0; 2/3 at 5.76 Å, +63; no moments, +798. With each relaxed and with the full k-points, this state lies 13.5 meV per Co below parallel spins.", "Parallel spins gain 24 meV per Co on leaving the crystal's symmetry, under which the electrons share a degenerate level's orbitals equally. That comes from filling some of those orbitals rather than others, together with the distortion, and mostly from the filling if the atoms hardly move. The comparison of the orders allows for it.", "This order strains the crystal by up to 0.3%, which is averaged out in the structure above.", "Band gap (PBE): 0.10 eV, indirect. The least direct gap is 0.46 eV. That is in the zone of the magnetic cell, which is twice as large as the crystal's primitive cell and folds its bands."]}, "run_times": {"this_calculation": ["PBE single point, 13 runs: from 1 s (10 atoms, 5×5×5 k-mesh, light settings) to 58 s (20 atoms, 196 k-points, spin-polarised) on 4 vCPUs, summing to 2.8 min.", "PBE single point, 2 runs (20 atoms, spin-polarised): 15 s (64 k-points, light settings) and 1.8 min (392 k-points) on 16 vCPUs (AMD EPYC).", "PBE relaxation (10 atoms, 7×7×7 k-mesh, spin-polarised, 5 steps): 41 s on 4 vCPUs (Intel Xeon).", "PBE relaxation, 3 runs (spin-polarised): from 10 s (10 atoms, 9×9×9 k-mesh, 2 steps) to 5.2 min (20 atoms, 196 k-points, 8 steps) on 16 vCPUs (AMD EPYC), summing to 6.4 min.", "PBE relaxation, with its SCF unconverged (20 atoms, 196 k-points, spin-polarised): 44 s on 16 vCPUs (AMD EPYC).", "PBE single point with band energies, 2 runs (20 atoms, 196 k-points, spin-polarised): 21 s (bands at 69 k-points) and 31 s (bands at 27 k-points) on 16 vCPUs.", "Together these used 2.9 vCPU-hours."]}}